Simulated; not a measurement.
{"formula": "GeSe2", "space_group": "I-42d", "property": "a dopant's or impurity's charge states, levels and formation energy", "of": {"defect": "Co on Ge's site"}, "series": ["Guests on Ge's site in GeSe2 (I-42d)", "Co on Ge's site in different crystals"], "results": {"r²SCAN+rVV10": {"method": {"name": "r²SCAN+rVV10 supercell at one k-point, searched from several starting structures in PBEsol, corrected for its size, and set against HSE06's band edges, with the energies of the states that are stable or nearly so from a larger supercell of 96 atoms", "program": "VASP 6.6.1 for the supercells and the alignment of the band edges, and our DFT code for the host's permittivities, gap in HSE06 and competing phases, with our own scripts for the search, the relaxations and the size correction", "known_error": "As it's run here, against 45 measured levels of 3d metals on a site (19 in Si or Ge), this method was 0.21 eV off on average, or 17% of the gap (101% at worst), and mostly too high, where guessing mid-gap is 24% off. Any that it didn't find in the gap (8) count as at its edge. That missed our pass mark, since it often mistook the change from one guest to another. As it's run here, 30 levels of 3d metals were 0.19 eV from measured ones on average, or 22% of their mean depth, and mostly too high. Any that it didn't find in the gap (1) count as at its edge. The tests of the method as it's run here weren't blind: the calculation, and our rules for which values count, were refined after results on those cases had been seen, though nothing was fitted to them. With earlier builds and no larger supercell, a blind test passed our mark on 28 levels of Ti to Cu, nearly all in tetrahedral semiconductors, whose depths were 0.18 eV from measured ones on average (21% of the mean depth), though both in gaps of over 3.5 eV were 0.8 eV too high. Formation energies were checked only for 8 interstitial 3d metals in Si, and were 0.43 eV (16%) from measured ones on average, and mostly too low.", "formation_energies": "They are VASP's, all shifted by under 0.01 eV, which is our DFT code's difference from it on single points at a charge of −1, each with its own elements. That is because VASP's PAW files here are lighter."}, "values": {"host_band_gap_in_HSE06_eV": 2.38, "stable_charges": [1, 0, -1, -2], "further_charges_may_be_stable": true, "transition_levels": [{"charges": "+1/0", "above_valence_band_eV": 0.23, "below_conduction_band_eV": 2.15}, {"charges": "0/-1", "above_valence_band_eV": 0.81, "below_conduction_band_eV": 1.56}, {"charges": "-1/-2", "above_valence_band_eV": 1.5, "below_conduction_band_eV": 0.87}], "formation_energy_with_fermi_level_at_valence_band_top_eV": {"+2": 1.5, "+1": 1.37, "0": 1.59, "-1": 2.4, "-2": 3.91, "-3": 6.66, "-4": 9.62, "-5": 11.8}, "formation_energy_with_fermi_level_in_mid_gap_eV": 1.21, "growth_for_these_energies": {"favours_the_defect": "most", "chemical_potentials_from_elements_at_0_K_eV": {"Co": -0.5, "Ge": -0.27}, "in_equilibrium_with": ["solid CoSe₂ from the Materials Project"]}, "unpaired_electrons": {"+1": null, "0": null, "-1": null, "-2": 3}, "capture_of_a_carrier": {"charge_before": -2, "captures": "hole", "zero_phonon_line_eV": 1.51, "relaxation_energy_eV": 0.19, "mean_phonon_energy_meV": 28, "huang_rhys_factor": 7.0, "classical_barrier_to_nonradiative_capture_eV": 2.22, "emission_peak_if_radiative_eV": 1.31, "emission_width_at_300_K_eV": 0.25}}, "bader_charges": {"method": "Bader's partition of r²SCAN+rVV10's density in our DFT code, on VASP's structures and spins, in units of e. They are usually much smaller than formal charges.", "by_the_cell's_charge": {"+1": {"guest": 0.53, "atom_that_it_replaces": 1.01, "nearest_neighbours": [{"element": "Se", "count": 4, "mean_charge": -0.3, "in_the_perfect_crystal": -0.5}]}, "0": {"guest": 0.68, "atom_that_it_replaces": 1.01, "nearest_neighbours": [{"element": "Se", "count": 4, "mean_charge": -0.42, "in_the_perfect_crystal": -0.5}]}, "−1": {"guest": 0.78, "atom_that_it_replaces": 1.01, "nearest_neighbours": [{"element": "Se", "count": 4, "mean_charge": -0.54, "in_the_perfect_crystal": -0.5}]}, "−2": {"guest": 0.75, "atom_that_it_replaces": 1.01, "nearest_neighbours": [{"element": "Se", "count": 4, "mean_charge": -0.63, "in_the_perfect_crystal": -0.5}]}}}, "second_code": {"method": "Our DFT code repeated the stable states in r²SCAN+rVV10 as single points on VASP's structures and spins, with its own PAW files and its own energies of the elements. It then searched each for a lower electronic state, with the spin free and the atoms held. The structures, the band edges, any change in a larger supercell and any hydrogen-like estimate are taken from the first calculation, so those aren't checked.", "levels_above_valence_band": {"(+1/0)": {"VASP_eV": 0.23, "dft_eV": 0.21, "difference_as_percent_of_the_gap": -0.7}, "(0/−1)": {"VASP_eV": 0.81, "dft_eV": 0.79, "difference_as_percent_of_the_gap": -1.1}, "(−1/−2)": {"VASP_eV": 1.5, "dft_eV": 1.48, "difference_as_percent_of_the_gap": -1.0}}, "formation_energy_from_the_elements_in_mid_gap": {"VASP_eV": 0.98, "dft_eV": 0.98, "difference_as_percent": 0.4}, "search_by_charge": {"+1": "It found no state more than 0.05 eV lower.", "0": "It found no state more than 0.05 eV lower.", "−1": "It found no state more than 0.05 eV lower.", "−2": "It found no state more than 0.05 eV lower."}}}, "HSE06": {"method": {"name": "HSE06 supercell at one k-point, with the atoms relaxed from where r²SCAN+rVV10 left them after a search in PBEsol, and also from where the other hybrid did, and corrected for its size, with r²SCAN+rVV10's changes of energy in a larger supercell of 96 atoms", "program": "Our DFT code, after the semilocal runs in VASP 6.6.1, with our own scripts for the search, the relaxations and the size correction", "known_error": "As it's run here, against 45 measured levels of 3d metals on a site (19 in Si or Ge), this method was 0.18 eV off on average, or 16% of the gap (101% at worst), where guessing mid-gap is 24% off. Any that it didn't find in the gap (7) count as at its edge. That missed our pass mark, since it often mistook the change from one guest to another. As it's run here, 30 levels of 3d metals were 0.18 eV from measured ones on average, or 21% of their mean depth. Any that it didn't find in the gap (5) count as at its edge. The tests of the method as it's run here weren't blind: the calculation, and our rules for which values count, were refined after results on those cases had been seen, though nothing was fitted to them."}, "values": {"host_band_gap_eV": 2.45, "stable_charges": [0, -1, -2], "transition_levels": [{"charges": "0/-1", "above_valence_band_eV": 0.51, "below_conduction_band_eV": 1.93}, {"charges": "-1/-2", "above_valence_band_eV": 1.09, "below_conduction_band_eV": 1.36}], "capture_of_a_carrier": {"charge_before": -1, "captures": "electron", "zero_phonon_line_eV": 1.36, "relaxation_energy_eV": 0.25, "mean_phonon_energy_meV": 27, "huang_rhys_factor": 9.3, "classical_barrier_to_nonradiative_capture_eV": 1.22, "emission_peak_if_radiative_eV": 1.11, "emission_width_at_300_K_eV": 0.28}, "further_charges_may_be_stable": true}}, "DD-RSH-CAM": {"method": {"name": "DD-RSH-CAM supercell at one k-point, with the atoms relaxed from where r²SCAN+rVV10 left them after a search in PBEsol, and corrected for its size, with r²SCAN+rVV10's changes of energy in a larger supercell of 96 atoms", "program": "Our DFT code, after the semilocal runs in VASP 6.6.1, with our own scripts for the search, the relaxations and the size correction", "known_error": "As it's run here, against 42 measured levels of 3d metals on a site (19 in Si or Ge), this method was 0.23 eV off on average, or 19% of the gap (89% at worst), where guessing mid-gap is 24% off. Any that it didn't find in the gap (7) count as at its edge. That missed our pass mark, since it often mistook the change from one guest to another. It gave no value for 3 more. As it's run here, 27 levels of 3d metals were 0.44 eV from measured ones on average, or 51% of their mean depth. We count that as a miss. Any that it didn't find in the gap (7) count as at its edge. It gave no value for 3 more, which may be the harder ones. The tests of the method as it's run here weren't blind: the calculation, and our rules for which values count, were refined after results on those cases had been seen, though nothing was fitted to them."}, "values": {"stable_charges": null, "transition_levels": null}}}, "agreement": "The functionals r²SCAN+rVV10 and HSE06 agree that this defect can turn negative (an acceptor level), but not on whether it can also turn positive (a donor level): in r²SCAN+rVV10 it is stable at a charge of +1, 0, −1 and −2; in HSE06 at 0, −1 and −2. A level counts here however deep it is, and needn't dope the crystal. Further charges may be stable in each. The defect has no settled list of charges in DD-RSH-CAM. Of the levels that can be compared, (−1/−2) differs most: r²SCAN+rVV10 and HSE06 put it 63% and 44% of the way up their gaps, and differ by 19% of the gap. Levels that aren't settled in DD-RSH-CAM are left out of this comparison, and may differ more. These results aren't independent: the hybrids start from r²SCAN+rVV10's structures and spins, or from each other's, and try no other charge, and r²SCAN+rVV10 takes HSE06's band edges. At a charge of 0 their spins differ, with a net moment of 3 μB in r²SCAN+rVV10 and 1 μB in HSE06.", "formation_energy_from_the_elements_in_mid_gap": {"about": "The guest comes from its element at 0 K, and any atom that it replaces returns to its own, so no compound limits their chemical potentials. The Fermi level is in the middle of HSE06's gap, and each method has its own lowest charge there. The elements have r²SCAN's structures and magnetic orders in each method, but for weak moments and moves worth under 0.05 eV, and any change that r²SCAN found in a larger supercell is added in each. Unless it's noted otherwise, the r²SCAN and rev-vdW-DF2 values are VASP's, shifted by our DFT code's difference from it on single points in r²SCAN. The HSE06 value comes from the same code and supercells as its levels, with no dispersion forces. The rev-vdW-DF2 value comes from single points in VASP on r²SCAN's structures and spins, at each charge within 0.5 eV of the lowest in r²SCAN. HSE06's and rev-vdW-DF2's formation energies haven't been checked against measurements. The charge in mid-gap is −1 in r²SCAN+rVV10, −2 in HSE06, 0 in rev-vdW-DF2. HSE06's value rests on elemental Co, and a hybrid is poorly suited to a magnetic metal.", "r²SCAN+rVV10": {"program": "VASP, shifted towards our DFT code", "charge": -1, "energy_eV": 0.98}, "HSE06": {"program": "our DFT code", "charge": -2, "energy_eV": 0.5, "by_charge_with_fermi_level_at_valence_band_top_eV": {"0": 1.35, "−1": 1.86, "−2": 2.95}}, "rev-vdW-DF2": {"program": "VASP, shifted towards our DFT code", "charge": 0, "energy_eV": 1.23}, "agreement": {"on_the_sign": "they agree", "spread_eV": 0.73, "spread_as_percent_of_the_mean_size": 81}}, "explaining_quantities": {"about": "These are for the first supercell, and the charges that came out stable, except those whose energy is only an estimate. Each functional relaxes from the last one's structure, and stops once it's predicted to gain under 8 meV more (16 in r²SCAN, after its first step), so distances may be a few hundredths of an Å off its own minimum, or still the last one's. One k-point can split bonds that should be equal, by as much as 6% for a soft centre in a narrow gap, and so a splitting of that size doesn't show a real distortion. A guest's move off its site may be false too. Orbitals are Kohn–Sham ones at the supercell's one k-point, which misses the band edges, and count from that functional's own valence-band top with no correction for the cell's charge, so they aren't transition levels. The nearest atoms needn't all be bonded.", "host_band_edges_on_r²SCAN+rVV10's_structure_with_the_mean_potentials_aligned": {"r²SCAN+rVV10": {"valence_band_top_eV": 0.0, "conduction_band_bottom_eV": 1.8}, "HSE06": {"valence_band_top_eV": -0.28, "conduction_band_bottom_eV": 2.09}}, "host_static_permittivity_in_r²SCAN_principal_values": [9.4, 9.4, 10.5], "r²SCAN+rVV10": {"moments_and_shares": "within VASP's atomic spheres", "nearest_atoms_of_the_replaced_atom_Å": {"Se": [2.37, 2.37, 2.37, 2.37]}, "by_charge": {"+1": {"is_settled": false, "nearest_atoms_Å": {"Se": [2.2, 2.2, 2.2, 2.2]}, "guest_off_its_site_Å": 0.02, "largest_move_of_a_host_atom_Å": 0.19, "the_cell's_moment_μB": 0, "highest_filled_orbital": {"eV": -0.08, "percent_on_the_guest": 26}, "lowest_empty_orbital": {"eV": 0.47, "percent_on_the_guest": 45}}, "0": {"is_settled": false, "nearest_atoms_Å": {"Se": [2.26, 2.26, 2.26, 2.27]}, "guest_off_its_site_Å": 0.04, "largest_move_of_a_host_atom_Å": 0.18, "the_cell's_moment_μB": 3, "moment_on_the_guest_μB": 1.91, "highest_filled_orbital": {"eV": 0.03, "percent_on_the_guest": 18}, "lowest_empty_orbital": {"eV": 0.5, "percent_on_the_guest": 32}}, "-1": {"is_settled": false, "nearest_atoms_Å": {"Se": [2.32, 2.32, 2.32, 2.32]}, "guest_off_its_site_Å": 0.01, "largest_move_of_a_host_atom_Å": 0.08, "the_cell's_moment_μB": 4, "moment_on_the_guest_μB": 2.44, "highest_filled_orbital": {"eV": 0.34, "percent_on_the_guest": 23}, "lowest_empty_orbital": {"eV": 0.9, "percent_on_the_guest": 68}}, "-2": {"nearest_atoms_Å": {"Se": [2.37, 2.37, 2.37, 2.37]}, "guest_off_its_site_Å": 0.01, "largest_move_of_a_host_atom_Å": 0.13, "the_cell's_moment_μB": 3, "moment_on_the_guest_μB": 2.32, "highest_filled_orbital": {"eV": 0.77, "percent_on_the_guest": 61}, "lowest_empty_orbital": {"eV": 2.12, "percent_on_the_guest": 24}}}}, "HSE06": {"moments_and_shares": "Hirshfeld's and Voronoi's, in our DFT code", "nearest_atoms_of_the_replaced_atom_Å": {"Se": [2.36, 2.36, 2.36, 2.36]}, "by_charge": {"0": {"nearest_atoms_Å": {"Se": [2.33, 2.33, 2.35, 2.35]}, "guest_off_its_site_Å": 0.2, "largest_move_of_a_host_atom_Å": 0.18, "the_cell's_moment_μB": 1, "moment_on_the_guest_μB": 2.15, "highest_filled_orbital": {"eV": -0.06, "percent_on_the_guest": 3}, "lowest_empty_orbital": {"eV": 0.63, "percent_on_the_guest": 8}}, "-1": {"nearest_atoms_Å": {"Se": [2.34, 2.34, 2.34, 2.34]}, "guest_off_its_site_Å": 0.01, "largest_move_of_a_host_atom_Å": 0.06, "the_cell's_moment_μB": 4, "moment_on_the_guest_μB": 2.67, "highest_filled_orbital": {"eV": 0.15, "percent_on_the_guest": 8}, "lowest_empty_orbital": {"eV": 1.95, "percent_on_the_guest": 52}}, "-2": {"nearest_atoms_Å": {"Se": [2.41, 2.41, 2.41, 2.41]}, "guest_off_its_site_Å": 0.0, "largest_move_of_a_host_atom_Å": 0.12, "the_cell's_moment_μB": 3, "moment_on_the_guest_μB": 2.55, "highest_filled_orbital": {"eV": 0.47, "percent_on_the_guest": 10}, "lowest_empty_orbital": {"eV": 2.84, "percent_on_the_guest": 1}}}}}, "structure": {"host": {"relaxed_in": "r²SCAN+rVV10", "relaxed_by": "our DFT code", "cell": {"a": 5.793, "c": 9.642}, "sites": [["Ge", "4a", 0, 0, 0], ["Se", "8d", 0.2477, 0.25, 0.125]], "starting_structure": "a calculated one from the Materials Project"}, "defect_in_r²SCAN+rVV10": {"supercell_vectors_Å": [[-11.586, 0.0, 0.0], [0.0, -11.586, 0.0], [-5.793, -5.793, 9.642]], "the_16_nearest_atoms_from_the_guest_by_charge_Å": {"+1, not settled": [["Se", 1.33, 1.34, 1.13], ["Se", 1.34, -1.33, -1.13], ["Se", -1.35, 1.36, -1.08], ["Se", -1.35, -1.32, 1.13], ["Ge", 0.02, -2.84, 2.42], ["Ge", 2.86, 0.04, -2.4], ["Ge", -2.87, 0.01, -2.4], ["Ge", -0.04, 2.87, 2.42], ["Se", -1.44, -1.43, -3.63], ["Se", 1.42, 1.48, -3.62], ["Se", 1.47, -1.42, 3.64], ["Se", -1.46, 1.44, 3.66], ["Se", -4.3, -1.42, -1.15], ["Se", 1.44, -4.29, 1.19], ["Se", 4.31, 1.45, -1.16], ["Se", -1.44, -4.32, -1.18]], "0, not settled": [["Se", 1.47, -1.37, -1.03], ["Se", -1.38, -1.43, 1.07], ["Se", -1.42, 1.4, -1.07], ["Se", 1.38, 1.44, 1.08], ["Ge", 2.91, 0.01, -2.34], ["Ge", -2.9, 0.04, -2.35], ["Ge", 0.0, 2.88, 2.38], ["Ge", -0.02, -2.88, 2.38], ["Se", -1.46, -1.42, -3.57], ["Se", 1.46, 1.45, -3.57], ["Se", 1.45, -1.44, 3.59], ["Se", -1.43, 1.44, 3.62], ["Se", -4.35, -1.42, -1.17], ["Se", -1.41, -4.34, -1.21], ["Se", -4.33, 1.43, 1.27], ["Se", 1.44, 4.36, -1.2]], "-1, not settled": [["Se", -1.41, 1.42, -1.17], ["Se", 1.4, 1.42, 1.19], ["Se", -1.42, -1.42, 1.17], ["Se", 1.43, -1.4, -1.18], ["Ge", -0.06, -2.87, 2.38], ["Ge", -2.87, 0.06, -2.38], ["Ge", 2.89, -0.05, -2.38], ["Ge", 0.05, 2.88, 2.39], ["Se", 1.45, -1.46, 3.57], ["Se", -1.47, -1.45, -3.58], ["Se", 1.47, 1.45, -3.58], ["Se", -1.44, 1.47, 3.61], ["Se", -4.33, -1.41, -1.2], ["Se", 1.42, -4.33, 1.21], ["Se", -1.43, 4.34, 1.22], ["Se", 4.35, 1.43, -1.21]], "-2": [["Se", 1.44, 1.49, 1.15], ["Se", -1.46, -1.47, 1.15], ["Se", -1.47, 1.46, -1.15], ["Se", 1.5, -1.45, -1.13], ["Ge", -0.11, -2.85, 2.38], ["Ge", -2.86, 0.11, -2.37], ["Ge", 2.87, -0.09, -2.35], ["Ge", 0.09, 2.87, 2.39], ["Se", 1.47, 1.45, -3.53], ["Se", 1.45, -1.45, 3.55], ["Se", -1.46, -1.45, -3.55], ["Se", -1.44, 1.47, 3.58], ["Se", 1.4, -4.34, 1.25], ["Se", -4.35, -1.4, -1.24], ["Se", -1.45, -4.35, -1.2], ["Se", 1.44, 4.36, -1.18]]}}}, "notes": {"on all the methods": ["Charges from +3 to −5 were calculated, in a supercell of 48 atoms whose images lie 11.6 Å apart. There, at one mean-value k-point, away from Γ, VASP relaxed 87 defect structures with PBEsol, and then, with r²SCAN+rVV10, the best at each charge that the defect held. A relaxation stops, often at its first step in the second functional, once it is predicted to gain under 4 meV more in the first or 8 meV in the second (16 after its first step), and that gain is counted. One that runs out of steps may have up to 50 meV left. The size correction (after Kumagai and Oba) uses a static permittivity of 9.4 to 10.5 by axis. Of the structures in PBEsol, 32 began from random distortions, at charges of +2, +1, 0, −1, −2 and −3, and two of these came to no usable end. Where PBEsol left other forms near the best there, the lowest few were relaxed in r²SCAN+rVV10 too. Last, six in PBEsol began from the best structure of a nearby charge. That stage found no clearly lower state that is counted.", "Every value leaves out spin–orbit coupling, which in r²SCAN+rVV10 narrows the host's gap by 0.06 eV (4%).", "The host was relaxed with its symmetry kept. On a coarser k-mesh that both codes took, VASP's gap with the supercell's PAW files differs from our DFT code's in HSE06 by +0.000 eV (+0.0%), and in DD-RSH-CAM by −0.019 eV (−0.7%).", "DD-RSH-CAM's share of exact exchange comes from the electronic permittivity in r²SCAN, and wasn't made self-consistent. Fitted to the screening in the random-phase approximation on r²SCAN's bands, its inverse range is 1.19 Å⁻¹.", "The search can still miss a lower structure. In 91 settled defects of a random sample, twelve further random starting structures at each charge that they held lowered the least energy at some Fermi level by over 0.1 eV in 11, in r²SCAN's first supercell. The median of those falls was 0.4 eV (17% of the gap), and the largest 1.9 eV. Counting unstable charges too, 27 of 424 states fell by over 0.1 eV. This record's values include no such further random structures.", "To scale any error here, 0.1 eV is 4.2% of this crystal's gap in HSE06. The tests and other runs of ours that the methods' notes cite mostly used earlier builds of the programs."], "on r²SCAN+rVV10": ["Aligned by the mean electrostatic potential, HSE06's valence-band top lies 0.28 eV below r²SCAN+rVV10's, and its conduction-band bottom 0.29 eV above r²SCAN+rVV10's, whose gap is 1.80 eV with the supercell's settings. Unless it is said below, a deep level stays put while those edges move, so its depth changes by that edge's shift.", "With r²SCAN+rVV10, VASP also relaxed the states that are stable or nearly so in a larger supercell, of 96 atoms whose images lie 15.1 Å apart, and corrected them likewise. That changed their energies by −0.07 eV at +2, −0.03 eV at +1, −0.01 eV at 0, −0.01 eV at −1, −0.05 eV at −2 and +0.03 eV at −3. The results include those changes, while the structures and the relaxation that follows a capture are the first cell's. Any other charge takes the change of the nearest one that was repeated. Counting from the valence-band top, the first cell alone gave (+1/0) at 0.20 eV; (0/−1) at 0.82 eV; (−1/−2) at 1.54 eV.", "At a charge of −1, with four unpaired electrons and 73% of the atoms' spin on one Co, it has 4 Se at 2.32 Å, where Ge had 4 Se at 2.37 Å. At a charge of −2, with three unpaired electrons and 87% of the atoms' spin on one Co, it has 4 Se at 2.37 Å, where Ge had 4 Se at 2.37 Å. At a charge of 0, with three unpaired electrons and 73% of the atoms' spin on one Co, it has 4 Se at 2.26 Å, where Ge had 4 Se at 2.37 Å. At a charge of +1, it has 4 Se at 2.20 Å, where Ge had 4 Se at 2.37 Å.", "At a charge of −2 the defect can capture a hole from the valence-band top, which frees 1.51 eV. The atoms then move, by 2.3 amu^½ Å in mass-weighted distance, and give 0.19 eV to phonons, so the emission peaks at 1.31 eV. Of that relaxation, 0.07 eV is the correction for the cell's size, mostly for the ions' polarisation beyond it. The motion and its forces are only those within the cell. By the forces that set off that motion, the phonons' mean energy is 28 meV, and so the Huang–Rhys factor is 7.0. That makes the band 0.17 eV wide at half its height in the cold, and 0.25 eV at 300 K. The two states' parabolas cross 2.2 eV up, which is the classical barrier to capture without light. Any error in HSE06's gap passes into these energies. Stiff modes rule the phonons' mean energy, so the Huang–Rhys factor is a lower bound. This isn't the light of a transition within Co's own d or f shells, which wasn't calculated. In our tests of an earlier version of this method in GaN, emission peaks were 0.15 to 0.9 eV too low, or 4 to 26% of its gap.", "At a charge of −5 at least one starting structure didn't settle, or moved atoms too far out for this cell, and is left out. Where Co has a partly filled d or f shell, its levels are less sure, since r²SCAN misplaces such a shell. The spin isn't settled, since in the first supercell, with two unpaired electrons the charge of +1 lies only about 0.01 eV higher than with none; and with one unpaired electron the charge of 0 lies only about 0.12 eV higher than with three; and with two unpaired electrons the charge of −1 lies only about 0.08 eV higher than with four. At a charge of +3 a state with two unpaired electrons lay lowest in PBEsol, but had some of its charge in a band. So the one that was kept, with no unpaired electrons, may be an excited state, and that charge more stable than it seems.", "With the Fermi level at the valence-band top, the formation energy is 2.59 eV at a charge of +3. By these runs that charge is never stable, and in a larger cell the defect may not keep it.", "With the Fermi level less than 0.42 eV below the conduction-band bottom its energy is below zero, so it would form until it had pushed the Fermi level back.", "At a charge of +2, where it isn't stable, the last carriers may be the band's own, which only so small a cell holds near the defect. The size correction reaches 2.6 eV in the first supercell, so the energy at a charge of −4 and −5 is less sure. The level (+1/0) lies inside r²SCAN's own valence band, and would leave the gap if it moved with that edge to HSE06's.", "The search was cut short on the side of more negative charges, so one that isn't counted may be stable near the conduction band.", "The chemical potentials rest on energies at 0 K in r²SCAN+rVV10, by our DFT code, of the elements, the host and any competing phases, each relaxed within its symmetry and searched for lower magnetic states in small cells. Those phases were picked from lists of known and predicted crystals by earlier calculations and learned potentials' estimates, so one may have been missed. Unmeasured cells that seem to be only the host with a little of the guest weren't counted.", "The formation energy depends only on the difference between the two chemical potentials, and other pairs may give the same.", "Only the nearest neighbours are listed, so longer bonds may be left out."], "on HSE06": ["Our DFT code then relaxed the perfect cell and 21 of the defect's structures in HSE06, on the same lattice but without dispersion forces. The perfect cell's atoms moved by up to 0.02 Å, which gained 0.05 eV, and the defect's structures were given the same moves beforehand. The valence-band top and the gap of 2.44 eV are HSE06's by our DFT code for the crystal's own cell, whose atoms were relaxed likewise, but on a k-mesh and with its symmetry kept. That widened the gap by 0.07 eV.", "At each structure's end our DFT code searched for a lower electronic state, with the net spin free. The atoms were held in that search, so it can miss a state that is lower only once they have moved. At a charge of +3 it found a state 0.25 eV lower, with a net moment of 0.0 μB, which isn't counted, since a carrier is in a band or a wide orbital there, which gains too much by exchange with itself in so small a cell. At a charge of +2 the state that counts is that search's, with one unpaired electron, and lies 0.10 eV below the state with one unpaired electron from which the search began, which is part of its gain on relaxing. At a charge of +1 the state that counts is that search's, with opposed moments and no net spin, and lies 0.37 eV below the state with no net spin from which the search began, which is part of its gain on relaxing.", "At a charge of +2 the defect was also relaxed from the structure and spin that it has in DD-RSH-CAM, which gave no clearly lower state that it holds tightly. At a charge of +1 the defect was also relaxed from the structure and spin that it has in DD-RSH-CAM, which gave no clearly lower state that it holds tightly. At a charge of 0 the defect was also relaxed from the structure and spin that it has in DD-RSH-CAM, which gave no clearly lower state that it holds tightly. At a charge of −1 the defect was also relaxed from the structure and spin that it has in DD-RSH-CAM, which gave no clearly lower state that it holds tightly.", "With r²SCAN+rVV10, VASP also relaxed the states that are stable or nearly so in a larger supercell, of 96 atoms whose images lie 15.1 Å apart, and corrected them likewise. That changed their energies by −0.07 eV at +2, −0.03 eV at +1, −0.01 eV at 0, −0.01 eV at −1, −0.05 eV at −2 and +0.03 eV at −3. HSE06 wasn't run in that cell, and its energies at those charges are given the same changes. Any other charge takes the change of the nearest one that was repeated.", "As the Fermi level rises through the gap, the defect's charge goes from 0 to −1, then −2. (0/−1) lies 0.51 eV above the valence-band top and 1.93 eV below the conduction-band bottom. (−1/−2) lies 1.09 eV above the valence-band top and 1.36 eV below the conduction-band bottom. No positive state was found to be stable in the gap (though +1 misses by under 0.01 eV).", "Counting from the valence-band top, the study from r²SCAN+rVV10's energies, in HSE06's gap of 2.38 eV on r²SCAN's structure, has (+1/0) at 0.22 eV; (0/−1) at 0.81 eV; (−1/−2) at 1.51 eV.", "At a charge of −1, with four unpaired electrons and 67% of the atoms' spin on one Co, it has 4 Se at 2.34 Å, where Ge had 4 Se at 2.36 Å. At a charge of 0, with one unpaired electron and 64% of the atoms' spin on one Co, it has 4 Se at 2.34 Å, where Ge had 4 Se at 2.36 Å. At a charge of −2, with three unpaired electrons and 85% of the atoms' spin on one Co, it has 4 Se at 2.41 Å, where Ge had 4 Se at 2.36 Å.", "The defect's own relaxation in HSE06 gained 0.03 eV at +3, 0.50 eV at +2, 0.39 eV at +1, 0.20 eV at 0, 0.02 eV at −1, 0.05 eV at −2, 0.06 eV at −3, 0.05 eV at −4 and 0.06 eV at −5.", "At a charge of −1 the defect can capture an electron from the conduction-band bottom, which frees 1.36 eV. The atoms then move, by 3.0 amu^½ Å in mass-weighted distance, and give 0.25 eV to phonons, so the emission peaks at 1.11 eV. Of that relaxation, 0.07 eV is the correction for the cell's size, mostly for the ions' polarisation beyond it. The motion and its forces are only those within the cell. By the forces that set off that motion, the phonons' mean energy is 27 meV, and so the Huang–Rhys factor is 9.3. That makes the band 0.19 eV wide at half its height in the cold, and 0.28 eV at 300 K. The two states' parabolas cross 1.2 eV up, which is the classical barrier to capture without light. Any error in HSE06's gap passes into these energies. Stiff modes rule the phonons' mean energy, so the Huang–Rhys factor is a lower bound. This isn't the light of a transition within Co's own d or f shells, which wasn't calculated. This hybrid's light, as it's calculated here, wasn't checked against measurement.", "At a charge of −5 at least one starting structure didn't settle, or moved atoms too far out for this cell, and is left out. Where Co has a partly filled d or f shell, its levels are less sure, since its starting structures and spins come from semilocal functionals, and a hybrid too can misplace such a shell.", "HSE06 often makes so wide a gap too narrow, by a few tenths of an eV or, in the widest, by over 2 eV, so levels may lie further from one edge or both than is given, and one just inside the true gap may be missed.", "The search was cut short on the side of more negative charges, so one that isn't counted may be stable near the conduction band.", "Only the nearest neighbours are listed, so longer bonds may be left out."], "on DD-RSH-CAM": ["Our DFT code then relaxed the perfect cell and 19 of the defect's structures in DD-RSH-CAM, on the same lattice but without dispersion forces. The perfect cell's atoms moved by up to 0.02 Å, which gained 0.07 eV, and the defect's structures were given the same moves beforehand. The valence-band top and the gap of 2.85 eV are DD-RSH-CAM's by our DFT code for the crystal's own cell, whose atoms were relaxed likewise, but on a k-mesh and with its symmetry kept. That widened the gap by 0.09 eV. DD-RSH-CAM's share of exact exchange falls from 100% at short range to 14% at long range, which is the inverse of the crystal's electronic permittivity, and is half way between at 0.4 Å.", "At each structure's end our DFT code searched for a lower electronic state, with the net spin free. The atoms were held in that search, so it can miss a state that is lower only once they have moved. At a charge of +3 the state that counts is that search's, with opposed moments and no net spin, and lies 3.90 eV below the state with no net spin from which the search began, which is part of its gain on relaxing. At a charge of +1 the state that counts is that search's, with opposed moments and no net spin, and lies 3.34 eV below the state with no net spin from which the search began, which is part of its gain on relaxing. At a charge of −1 the state that counts is that search's, with two unpaired electrons, and lies 0.07 eV below the state with four unpaired electrons from which the search began, which is part of its gain on relaxing. At a charge of −4 the state that counts is that search's, with three unpaired electrons, and lies 1.34 eV below the state with one unpaired electron from which the search began, which is part of its gain on relaxing.", "With r²SCAN+rVV10, VASP also relaxed the states that are stable or nearly so in a larger supercell, of 96 atoms whose images lie 15.1 Å apart, and corrected them likewise. That changed their energies by −0.07 eV at +2, −0.03 eV at +1, −0.01 eV at 0, −0.01 eV at −1, −0.05 eV at −2 and +0.03 eV at −3. DD-RSH-CAM wasn't run in that cell, and its energies at those charges are given the same changes. Any other charge takes the change of the nearest one that was repeated.", "Its levels in DD-RSH-CAM aren't settled, since not every run finished soundly.", "Counting from the valence-band top, the study from r²SCAN+rVV10's energies, in HSE06's gap of 2.4 eV, has (+1/0) at 0.22 eV; (0/−1) at 0.81 eV; (−1/−2) at 1.51 eV. That puts (+1/0) 2.15 eV, (0/−1) 1.57 eV and (−1/−2) 0.87 eV below HSE06's conduction-band bottom.", "These further numbers aren't settled. A state at a charge of −5 isn't counted, since in the hybrid even the atoms far from the defect moved a long way. If it is counted, then by DD-RSH-CAM's own states, at +3, +2, +1, 0, −1, −2, −3, −4 and −5, (+1/0) lies 0.26 eV above the valence-band top, (0/−1) lies 0.70 eV above the valence-band top, (−1/−2) lies 1.02 eV above the valence-band top and the uncounted state at a charge of −5 misses being stable by 0.93 eV."]}, "run_times": ["HSE06 single point, with a search for lower states, in our DFT code, 2 runs (48 atoms): 265 to 523 s each on 8 vCPUs (AMD EPYC, Intel Xeon).", "HSE06 relaxation, with a search for lower states, in our DFT code, 23 runs (48 atoms): 195 to 17,209 s each on 8 vCPUs (AMD EPYC, Intel Xeon).", "HSE06 band edges of the host in our DFT code, 2 runs (6 atoms): 18 to 33 s each on 16 vCPUs (AMD EPYC, Intel Xeon).", "HSE06 relaxation of the host's own cell in our DFT code (6 atoms): 11 s on 8 vCPUs (AMD EPYC).", "DD-RSH-CAM single point, with a search for lower states, in our DFT code (48 atoms): 684 s on 8 vCPUs (Intel Xeon).", "DD-RSH-CAM relaxation, with a search for lower states, in our DFT code, 21 runs (48 atoms): 345 to 22,176 s each on 8 vCPUs (AMD EPYC, Intel Xeon).", "DD-RSH-CAM band edges of the host in our DFT code, 2 runs (6 atoms): 20 to 39 s each on 16 vCPUs (AMD EPYC, Intel Xeon).", "DD-RSH-CAM relaxation of the host's own cell in our DFT code (6 atoms): 17 s on 8 vCPUs (AMD EPYC).", "HSE06 single point of a reference in our DFT code, 2 runs (2 atoms): 22 to 239 s each on 8 vCPUs (AMD EPYC).", "r²SCAN+rVV10 single point, with a search for lower states, in our DFT code, 5 runs (48 atoms): 47 to 1,081 s each on 8 vCPUs (AMD EPYC, Intel Xeon).", "r²SCAN+rVV10 single point of a reference in our DFT code, 2 runs (2 atoms): 6 to 22 s each on 8 vCPUs (AMD EPYC, Intel Xeon)."]}